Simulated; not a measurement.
{"formula": "La8Co3Au2", "space_group": "C2/m", "property": "Mössbauer parameters", "of": {"nucleus": "197Au"}, "method": {"name": "r²SCAN", "program": "dft", "known_error": "Those of linear gold(I) were 11 to 38% too small, and those of square-planar gold(III) up to 1.9 mm/s off, most of all where the measured one is near zero."}, "notes": ["Spin–orbit coupling is left out, which can move the gradients at and beside Au. In our tests it moved some heavy elements' by next to nothing, and Bi's in Bi₂Se₃ by over half.", "The line was fitted to shifts from −1.47 to +2.45 mm/s, so one outside that range may be further off.", "The remaining notes are on the crystal's structure and ground state.", "r²SCAN puts the magnetic metals Cr, Fe and Co too low in energy beside many of their compounds, so one that has been made can seem unstable, most of all where that element is among its competing phases."], "values": {"sites": {"Au": {"isomer_shift_mm_per_s": null, "quadrupole_splitting_mm_per_s": 0.78, "Vzz_1e21_V_per_m2": 7.16, "asymmetry": 0.41, "Vzz_axis": "at 50° to its shortest bond (to La)"}}}, "structure": {"cell": {"a": 15.229, "b": 8.009, "c": 6.992, "beta": 107.8}, "sites": [["La", "4i", 0.1083, 0, 0.4055], ["La", "4i", 0.3949, 0, 0.5686], ["La", "8j", 0.1094, 0.2356, 0.9038], ["Co", "2a", 0, 0, 0], ["Co", "4h", 0, 0.2542, 0.5], ["Au", "4i", 0.2594, 0, 0.8275]], "relaxed_in": "r²SCAN", "starting_structure": "a calculated one from the Alexandria database"}, "ground_state": {"method": "r²SCAN", "program": "dft", "energy_above_hull_meV_per_atom": 114, "magnetic_order": "none"}, "notes_on_the_results": {"notes": ["The parameters are for atoms at rest. Velocities are for the γ ray of 77.3 keV. The splitting has the sign of eQVzz, for the ground level's tabulated quadrupole moment Q of +547 mb (Stone, IAEA, INDC(NDS)-0833, 2021).", "At Au the isomer shift comes out as +8.52 mm/s.", "By Löwdin's projections in the DFT code, Au's d orbitals hold 9.59 electrons, and dxy + dx²−y² − (dxz + dyz)/2 − dz² is +0.03, with z along the axis of Vzz. These counts move charge from anions to cations, so they compare only between sites with like neighbours, and to about 0.03 electron. A positive imbalance makes Vzz more positive, but uneven p orbitals, which aren't counted, often outweigh it.", "The isomer shift is against a source in Pt, from the density at the nucleus by a straight line that is fitted to the measured shifts of 12 sites. It misses those by nearly a fifth of their range, so the shift isn't given as a value."]}, "run_times": {"this_property": ["r²SCAN single point with electric field gradients (13 atoms, 512 k-points): 97 s on 16 vCPUs (Intel Xeon).", "r²SCAN single point with electric field gradients on a coarser k-mesh as a check (13 atoms, 216 k-points): 3.5 min on 4 vCPUs (Intel Xeon).", "r²SCAN single point (13 atoms, 216 k-points): 36 s on 16 vCPUs (AMD EPYC).", "Together these used 49 vCPU-minutes."]}}